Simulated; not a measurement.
{"film": "amorphous In–Ga–Zn oxide (In:Ga:Zn = 1:3:6)", "defect": "one added H", "method": "Plane-wave PAW DFT in VASP 6.6.1, with the potentials In_d, Ga_d_GW, Zn, O and H, at 450 eV, in a periodic amorphous cell of about 72 metal atoms, made self-consistent at the one k-point (¼, ¼, ¼). Each run begins with a rough one in PBEsol, which in a charged cell gives a BRMIX warning, as it starts from neutral atoms. Every run is a single point at a structure that r²SCAN relaxed in our DFT code, in a cell that a learned potential had quenched. A defect's structure is a minimum from a search about one site. It needn't be the lowest there, nor its charge the stable one. The cell has one defect for about 100 O, and a uniform background cancels any charge. Its O are matched to the perfect film's by the least movement, which also names any vacant site, and a distance from the defect is from the nearest of that site and its H. r²SCAN and LAK are meta-GGAs, and HSE06 is a screened hybrid. A shift is a core electron's binding energy, as XPS sees it, less its element's mean in the perfect cell. An initial-state shift has no hole, and is that of the depth of r²SCAN's 1s level, for the metals too. A shift with the hole comes from the cost in total energy of taking an electron from one atom's O 1s, In 3d, Ga 2p or Zn 2p shell and out of the cell, while the valence electrons relax, without spin, and the atoms and the other core electrons are held. That cost less the 1s level's depth is set against its mean over eight O, or two atoms of that metal, drawn at random from the perfect cell, and the difference is added to the initial-state shift. A defect's cell is aligned with the perfect one on the levels of the half of the atoms that lie furthest from the defect. The atoms described are any hydroxyl's O, the nearest metal to any H on metal and, where electrons are trapped, the nearby metal or pair of metals whose spheres gain most s electrons in r²SCAN. Beside an H, those must also match the metals that hold the electrons in our DFT code. If that leaves no O or no metal, the most changed one is added, which is that within 4 Å whose 1s level the defect moves most, up or down. In, Ga and Zn count as bonded to O within 2.65, 2.35 and 2.5 Å, and to H within 2.45, 2.2 and 2.25, and H to O within 1.3.", "film's_making": "The film is modelled by 8 cubic, periodic and stoichiometric cells of 154 atoms, with no surface and no hydrogen of their own. A learned potential cooled each from a melt, at 10 K/ps from 1,900 to 700 K, at no pressure. r²SCAN relaxed the cells to zero pressure, though a cube keeps a shear stress of about 1 GPa, and aged them: it put a vacancy (neutral, and +2) or a proton at each O, or a hydride beside each metal atom, relaxed, undid that and relaxed again, and kept any form that was over 0.04 eV lower with no O–O or metal–metal bond. A wider search can still find lower ones. A sputtered or ALD film isn't made so, and its structure may differ.", "known_errors": "An initial-state shift can have the wrong sign beside a defect: in our first 450 or so defects, r²SCAN's hole added 0.4 to 1.0 eV at a hydroxyl, and took 0.3 to 1.0 eV from a metal with trapped electrons, 0.2 ± 0.1 from a hydride's metal and 0.1 ± 0.2 from an O beside a vacancy. Beside a charged defect that was alone, with no free carriers, the shifts would be roughly 0.2 eV higher for each positive charge and lower for each negative one, which can be 100% of them, and that isn't added. The few drawn atoms leave the zero of the shifts with a hole unsure by about 0.04 eV, or 8% of a shift of 0.5 eV. In five defects' cells, a cutoff of 600 eV or four k-points moved r²SCAN's shifts by at most 0.01 eV, or 2% of their mean size. Between gases, such shifts were within about 5% of those of PySCF with all electrons, though each metal had only two or three gases. No larger cell was tried, and no second code has repeated a film.", "lab_check": "Against hydroxyls' measured O 1s shifts in eight crystalline hydroxides and oxyhydroxides, r²SCAN's were 14% (0.16 eV) off on average, mostly too small, which passes our bar of 25%. LAK's and HSE06's were 12% off. In amorphous InGaZnO₄, ZnGa₂O₄ and ZnAl₂O₄, seven separations of O 1s from a metal's line, less the same in that metal's own oxide, were 92% (0.23 eV) off in r²SCAN, which misses that bar, though the sources themselves scatter by 0.1 to 0.3 eV. The shifts of metal–metal bonds in GaSe and InSe had the right sign and were 33% too small, but are too few for a test. No shift at a vacancy or a hydride was checked.", "series": "XPS shifts: added H atoms in amorphous In–Ga–Zn oxide (In:Ga:Zn = 1:3:6)", "cell": {"name": "cell 8, site 132", "atoms_with_no_defect": "In7 Ga21 Zn42 O84", "side_Å": 12.48, "film's_density_g/cm³": 5.44}, "charge": "−1", "hydrogen_is": "H on metal", "atoms_within_4_Å_of_the_defect_or_described_below,_by_their_numbers_in_this_cell,_xyz_in_Å": "H 154: 0.00 0.00 0.00; Zn 39: 1.21 -1.11 -0.04; Zn 65: -0.03 0.49 1.63; O 83: -0.42 -1.28 -2.01; O 124: 1.55 -0.76 2.00; O 88: -2.39 1.52 -0.61; O 74: -1.88 -0.24 2.21; O 112: -0.21 2.40 1.64; Zn 56: -0.99 2.77 -0.12; Zn 58: -3.02 0.22 0.66; Zn 32: 0.49 -0.03 -3.15; O 136: 2.64 1.64 0.87; O 132: 3.06 -0.88 -0.77; O 97: 1.42 -2.94 -0.93; O 115: 1.93 1.14 -2.55; Ga 13: -2.26 -1.40 -2.12; Zn 29: 3.16 1.08 -0.98; O 78: -3.32 -1.34 -0.61; O 142: 0.72 3.51 -0.87; Ga 15: 3.09 0.40 2.16; Ga 17: -0.25 -3.36 -1.76; O 129: -1.87 -3.18 1.05; Ga 22: -2.02 -2.09 2.53", "about_this_form": ["This form came from a search for H on metal, which usually isn't the lowest at this charge: in r²SCAN a hydroxyl beside a metal–metal bond is often lower.", "The film doesn't go back once this defect is undone, so its changes include a lasting rearrangement."], "atoms": [{"line": "O 1s of atom 124", "is": "the most changed O within 4 Å", "neighbours_(and_how_many_O_each_metal_has)": "Ga at 1.94 Å (4 O), Zn at 2.00 Å (4 O), Zn at 2.05 Å (3 O), Zn at 2.10 Å (3 O)", "from_the_defect_Å": 2.64, "in_the_perfect_film": "Zn at 1.83 Å (3 O), Zn at 1.88 Å (4 O), Zn at 1.95 Å (4 O)", "moved_from_there_Å": 0.73, "initial-state_shift_in_r²SCAN_eV": 0.23, "of_which_the_change_from_the_perfect_film_eV": 0.39, "shift_with_the_hole_eV": {"r²SCAN": 0.1, "LAK": 0.11, "HSE06": 0.11}}, {"line": "Zn 2p of atom 39", "is": "the nearest metal to an H on metal", "neighbours": "O at 2.00, 2.04 and 2.10 Å; H at 1.64 Å; nearest metal Zn at 2.62 Å", "from_the_defect_Å": 1.64, "in_the_perfect_film": "O at 1.88, 1.97, 2.05 and 2.06 Å; nearest metal Zn at 2.75 Å", "moved_from_there_Å": 0.33, "initial-state_shift_in_r²SCAN_eV": 0.95, "of_which_the_change_from_the_perfect_film_eV": 0.67, "shift_with_the_hole_eV": {"r²SCAN": 0.74, "LAK": 0.79, "HSE06": 0.76}}], "other_atoms_within_4_Å": {"columns": "the atom (and its neighbours), its distance from the defect in Å, its initial-state shift in r²SCAN, and the change in that from the perfect film, in eV", "rows": ["Zn 65 (3 O and 1 H, was 3 O) 1.70 0.61 -0.22", "O 83 (Ga2Zn, was GaZn2) 2.42 -0.17 -0.36", "O 88 (GaZn2) 2.89 0.05 0.03", "O 74 (GaZn3) 2.91 0.77 0.09", "O 112 (InZn2) 2.92 -0.31 -0.09", "Zn 56 (4 O) 2.95 0.00 0.08", "Zn 58 (4 O) 3.10 0.03 0.00", "Zn 32 (4 O) 3.19 0.17 0.10", "O 136 (InGaZn) 3.22 -0.23 -0.27", "O 132 (GaZn3) 3.27 0.36 0.08", "O 97 (InGaZn2) 3.39 0.61 -0.08", "O 115 (Zn4) 3.40 -0.10 0.08", "Ga 13 (4 O) 3.40 -0.02 -0.11", "Zn 29 (4 O) 3.48 0.12 0.01", "O 78 (GaZn3) 3.63 0.02 0.03", "O 142 (In2Zn2) 3.69 0.13 -0.05", "Ga 15 (4 O) 3.79 0.09 -0.10", "Ga 17 (5 O, was 4 O) 3.80 -0.06 -0.07", "O 129 (Ga2Zn) 3.84 0.28 0.05", "Ga 22 (4 O) 3.85 0.03 0.10"]}, "initial-state_shifts_in_r²SCAN_of_the_cell's_84_O": {"mean_change_from_the_perfect_film_of_the_12_within_4_Å_eV": -0.01, "greatest_eV": {"here": 1.09, "at_the_same_sites_in_the_perfect_film": 1.15}, "number_over_+0.8_eV": {"here": 1, "at_the_same_sites_in_the_perfect_film": 1}}, "rough_addition_to_the_shifts_beside_the_defect_if_it_were_alone,_with_no_background_or_free_carriers,_as_a_point_charge_in_the_film's_calculated_static_permittivity_eV": -0.23, "mean_seconds_for_one_hole_on_16_vCPUs,_with_the_last_two_starting_from_r²SCAN's_orbitals": {"the start in PBEsol": 219, "r²SCAN": 274, "LAK": 387, "HSE06": 2274}, "run_times": ["r²SCAN ground state, with core levels and field gradients, in VASP, 2 runs (154 to 155 atoms): 494 to 688 s each on 16 vCPUs (AMD EPYC).", "single points with a core hole in r²SCAN, then LAK, then HSE06, in VASP, 2 runs (155 atoms): 3,029 to 3,280 s each on 16 vCPUs (AMD EPYC).", "LAK ground state, with core levels and field gradients, in VASP (155 atoms): 525 s on 16 vCPUs (AMD EPYC).", "HSE06 ground state, with core levels and field gradients, in VASP (155 atoms): 2,169 s on 16 vCPUs (AMD EPYC)."]}